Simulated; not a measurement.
{"formula": "Y2Cu3Zn4Al", "space_group": "P-4m2", "property": "electric field gradients and quadrupole couplings", "method": {"name": "r²SCAN", "program": "dft", "known_error": "In our tests on 74 crystals, 83 quadrupole couplings of various elements lay typically 10% from the measured ones, and within 25% four times in five, though small ones can be far off."}, "notes": ["The gradients are for atoms at rest. Vzz is the tensor's principal value of largest size. A coupling is the size of eQVzz/h, for the isotope's tabulated quadrupole moment Q (Stone, IAEA, INDC(NDS)-0833, 2021). A site's number counts its element's sites in the structure's order."], "caution": "Some of these results are doubtful; see the notes after them.", "values": {"sites": {"Y": {"Vzz_1e21_V_per_m2": 4.44, "asymmetry": 0.03}, "Cu1": {"Vzz_1e21_V_per_m2": -1.63, "asymmetry": 0.0, "Vzz_axis": "along c", "isotope": "63Cu", "quadrupole_coupling_size_MHz": 8.66, "highest_NQR_line_MHz": 4.33}, "Cu2": {"Vzz_1e21_V_per_m2": -1.12, "asymmetry": 0.32, "Vzz_axis": "along c (towards a neighbouring Zn)", "isotope": "63Cu", "quadrupole_coupling_size_MHz": 5.95, "highest_NQR_line_MHz": 3.03}, "Zn1": {"Vzz_1e21_V_per_m2": -2.95, "asymmetry": 0.0, "isotope": "67Zn", "quadrupole_coupling_size_MHz": 8.69, "highest_NQR_line_MHz": 2.61}, "Zn2": {"Vzz_1e21_V_per_m2": -2.77, "asymmetry": 0.0, "isotope": "67Zn", "quadrupole_coupling_size_MHz": 8.16, "highest_NQR_line_MHz": 2.45}, "Zn3": {"Vzz_1e21_V_per_m2": -1.15, "asymmetry": 0.01, "isotope": "67Zn", "quadrupole_coupling_size_MHz": 3.4, "highest_NQR_line_MHz": 1.02}, "Al": {"Vzz_1e21_V_per_m2": -1.13, "asymmetry": 0.0, "isotope": "27Al", "quadrupole_coupling_size_MHz": 4.0, "highest_NQR_line_MHz": 1.2}}}, "structure": {"cell": {"a": 3.977, "c": 10.744}, "sites": [["Y", "2g", 0, 0.5, 0.2541], ["Cu", "1a", 0, 0, 0], ["Cu", "2g", 0, 0.5, 0.6357], ["Zn", "1c", 0.5, 0.5, 0.5], ["Zn", "1d", 0, 0, 0.5], ["Zn", "2g", 0, 0.5, 0.8583], ["Al", "1b", 0.5, 0.5, 0]], "relaxed_in": "r²SCAN", "starting_structure": "a calculated one from the Alexandria database"}, "ground_state": {"method": "r²SCAN", "program": "dft", "energy_above_hull_meV_per_atom": 77, "magnetic_order": "none"}, "notes_on_the_results": {"notes": ["At Cu2, a coarser mesh of k-points changes the gradient by 6%.", "By Löwdin's projections, Cu1's d orbitals hold 9.75 electrons, and dxy + dx²−y² − (dxz + dyz)/2 − dz² is −0.01, with z along the axis of Vzz; Cu2's d orbitals hold 9.77 electrons, and dxy + dx²−y² − (dxz + dyz)/2 − dz² is 0.00, with z along the axis of Vzz. These counts move charge from anions to cations, so they compare only between sites with like neighbours, and to about 0.03 electron. A positive imbalance makes Vzz more positive, but uneven p orbitals, which aren't counted, often outweigh it.", "At Y, Zn1, Zn2, Zn3 and Al, a coarser mesh of k-points may change the gradient by up to a quarter, or by 0.04 × 10²¹ V/m² where it is small."]}, "run_times": {"this_property": ["r²SCAN single point with electric field gradients (10 atoms, 2,250 k-points): 39 s on 16 vCPUs (AMD EPYC).", "r²SCAN single point with electric field gradients (10 atoms, 1,024 k-points): 45 s on 4 vCPUs (AMD EPYC).", "r²SCAN single point (10 atoms, 486 k-points): 66 s on 4 vCPUs (AMD EPYC).", "Together these used 18 vCPU-minutes."]}}